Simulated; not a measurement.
{"formula": "CePdZn", "space_group": "P-62m", "property": "Bader charges", "method": {"name": "r²SCAN, with Bader's analysis of the density", "program": "our DFT code", "known_error": "In our tests on over 100 crystals, our DFT code's and VASP's mean charges of an element differed by 0.01 e in the median, and by about 0.3 e at most, in perchlorates, where our DFT code's match a calculation with all the electrons."}, "notes": ["Sites are numbered by element in the order of the structure's list, and are given only where an element's atoms differ by 0.05 e or more.", "A Bader charge is not an oxidation state: in a salt it's usually smaller, and in an alloy it also counts how the atoms share the space.", "Our own script averages the atoms' charges, and gives any maximum of the density on a bond between two like atoms of a non-metal or metalloid to those atoms.", "Electrons between the atoms, as in an electride, count as an atom's unless the density has a maximum there.", "The remaining notes are on the crystal's structure and ground state.", "A real form can lie above another if it is made at high pressure or temperature. DFT can also misrank two forms, as r²SCAN puts rutile above anatase, and hcp Co above bcc.", "r²SCAN leaves the 4f electron of trivalent Ce at the Fermi level, which can make an insulator a metal. A partly filled 4f shell has several states in r²SCAN, and a calculation can end in one that is up to 0.1 eV per atom above the lowest.", "r²SCAN can give a metal moments that are too large, or that the real one lacks, and can choose the wrong order."], "caution": "The crystal's structure or ground state is in some doubt; see the notes after the results.", "values": {"mean_charges_e": {"Ce": 1.39, "Pd": -1.22, "Zn": -0.17}, "charges_of_unlike_sites_e": {"Pd1": -1.07, "Pd2": -1.29}, "mean_basin_volumes_Å3": {"Ce": 21.3, "Pd": 23.6, "Zn": 18.0}}, "structure": {"cell": {"a": 7.375, "c": 4.006}, "sites": [["Ce", "3f", 0.4124, 0, 0], ["Pd", "1a", 0, 0, 0], ["Pd", "2d", "1/3", "2/3", 0.5], ["Zn", "3g", 0.7641, 0, 0.5]], "relaxed_in": "r²SCAN", "starting_structure": "a calculated one from the Materials Project"}, "ground_state": {"method": "r²SCAN", "program": "our DFT code", "energy_above_hull_meV_per_atom": 14, "magnetic_order": "antiferromagnetic", "kind_of_order_is_decided_in_this_method": false}, "notes_on_the_results": {"notes": ["The remaining notes are on the crystal's structure and ground state.", "The crystal lies 14 meV per atom above another structure of this formula, one from the Materials Project in space group Pnma.", "The magnetic order is undecided, since the lowest states are too close to rank with confidence."]}, "run_times": {"this_property": ["Our DFT code, r²SCAN single point with Bader charges (18 atoms, 224 k-points, spin-polarised): 44 min on 16 vCPUs (AMD EPYC)."]}}